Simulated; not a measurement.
{"formula": "HfVGaN", "space_group": "P-3m1", "property": "electric field gradients and quadrupole couplings", "method": {"name": "r²SCAN", "program": "dft", "known_error": "In our tests on 74 crystals, none a known magnet or with a U, 83 quadrupole couplings lay typically 10% from the measured ones, but small ones can be far off, and in four salts with nearly degenerate d orbitals Fe's Mössbauer splittings were mostly 1.6 to 3 times too large."}, "notes": ["The gradients are for atoms at rest. Vzz is the tensor's principal value of largest size. A coupling is the size of eQVzz/h, for the isotope's tabulated quadrupole moment Q (Stone, IAEA, INDC(NDS)-0833, 2021). A site's number counts its element's sites in the structure's order.", "Spin–orbit coupling is left out, which can move the gradients at and beside Hf. In our tests it moved some heavy elements' by next to nothing, and Bi's in Bi₂Se₃ by over half.", "The gradients are those of the magnetic state, whose order, uneven filling of the orbitals or slight distortion can give a site a gradient or an asymmetry that the structure's symmetry forbids. Where it makes a site's atoms differ, the largest is given. An NQR line leaves out the hyperfine field of that order, which would split it."], "caution": "Some of these results are doubtful; see the notes after them.", "structure": {"cell": {"a": 3.115, "c": 13.092}, "sites": [["Hf", "2d", "1/3", "2/3", 0.0992], ["V", "2d", "1/3", "2/3", 0.4268], ["Ga", "2d", "1/3", "2/3", 0.7291], ["N", "1a", 0, 0, 0], ["N", "1b", 0, 0, 0.5]], "relaxed_in": "r²SCAN", "starting_structure": "a calculated one from the Open Quantum Materials Database"}, "values": {"sites": {"Hf": {"Vzz_1e21_V_per_m2": 6.52, "asymmetry": 0.0, "isotope": "177Hf", "quadrupole_coupling_size_MHz": 532, "highest_NQR_line_MHz": 114}, "V": {"Vzz_1e21_V_per_m2": 1.0, "asymmetry": 0.0, "isotope": "51V", "quadrupole_coupling_size_MHz": 1.26, "highest_NQR_line_MHz": 0.27}, "Ga": {"Vzz_1e21_V_per_m2": -14.7, "asymmetry": 0.0, "Vzz_axis": "along c", "isotope": "69Ga", "quadrupole_coupling_size_MHz": 60.9, "highest_NQR_line_MHz": 30.5}, "N1": {"Vzz_1e21_V_per_m2": 0.29, "asymmetry": 0.0, "isotope": "14N", "quadrupole_coupling_size_MHz": 0.145, "highest_NQR_line_MHz": 0.109}, "N2": {"Vzz_1e21_V_per_m2": -0.26, "asymmetry": 0.0, "isotope": "14N", "quadrupole_coupling_size_MHz": 0.131, "highest_NQR_line_MHz": 0.098}}}, "ground_state": {"method": "r²SCAN", "program": "dft", "energy_above_hull_meV_per_atom": 114, "magnetic_order": "antiferromagnetic"}, "notes_on_the_results": {"notes": ["By Löwdin's projections, Ga's p orbital along the axis of Vzz holds 1.05 electrons, and the two across it 0.65 each on average. These counts move charge from anions to cations, so they compare only between sites with like neighbours, and to about 0.03 electron. In our tests such counts followed large changes of a gradient, but not always those of about 10%.", "At Hf, V, N1 and N2, a coarser mesh of k-points may change the gradient by up to a quarter, or by 0.04 × 10²¹ V/m² where it is small.", "The remaining notes are on the crystal's structure and ground state.", "Only some starts reach its moments, and DFT often gives such a metal moments that the real one lacks, so this one's may not be real."]}, "run_times": {"this_property": ["r²SCAN single point with electric field gradients, 4 runs (16 atoms, spin-polarised): from 21 s (512 k-points) to 49 s (882 k-points) on 16 vCPUs, summing to 2.1 min.", "r²SCAN single point, 2 runs (16 atoms, 512 k-points, spin-polarised): 20 to 83 s each on 16 vCPUs.", "Together these used 62 vCPU-minutes."]}}